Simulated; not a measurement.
{"formula": "ScPt2B", "space_group": "P6_222", "property": "electric field gradients and quadrupole couplings", "method": {"name": "r²SCAN", "program": "dft", "known_error": "These runs use's own PAW data, which differ from the ground state's."}, "notes": ["The gradients are for atoms at rest. Vzz is the tensor's principal value of largest size. A coupling is the size of eQVzz/h, for the isotope's tabulated quadrupole moment Q (Stone, IAEA, INDC(NDS)-0833, 2021).", "Spin–orbit coupling is left out, which can move the gradients at and beside Pt. In our tests it moved some heavy elements' by next to nothing, and Bi's in Bi₂Se₃ by over half.", "We haven't compared a gradient at Pt with measurement, so the known error doesn't cover it."], "caution": "Some of these results are doubtful; see the notes after them.", "structure": {"cell": {"a": 5.135, "c": 7.914}, "sites": [["Sc", "3c", 0.5, 0, 0], ["Pt", "6i", 0.1515, 0.303, 0], ["B", "3d", 0.5, 0, 0.5]], "relaxed_in": "r²SCAN", "starting_structure": "a calculated one, made by putting other elements into a structure from the Materials Project or the Crystallography Open Database and relaxing it with the learned potential PET-OMat"}, "values": {"sites": {"Sc": {"Vzz_1e21_V_per_m2": -3.01, "asymmetry": 0.73, "isotope": "45Sc", "quadrupole_coupling_size_MHz": 16.0, "highest_NQR_line_MHz": 3.24}, "Pt": {"Vzz_1e21_V_per_m2": 16.2, "asymmetry": 0.22, "Vzz_axis": "at 77° to its shortest bond (to B)"}, "B": {"Vzz_1e21_V_per_m2": 1.13, "asymmetry": 0.05, "isotope": "11B", "quadrupole_coupling_size_MHz": 1.11, "highest_NQR_line_MHz": 0.553}}}, "ground_state": {"method": "r²SCAN", "program": "dft", "energy_above_hull_meV_per_atom": 10, "magnetic_order": "none"}, "notes_on_the_results": {"notes": ["By Löwdin's projections in the DFT code, Pt's d orbitals hold 8.88 electrons, and dxy + dx²−y² − (dxz + dyz)/2 − dz² is −0.15, with z along the axis of Vzz. These counts move charge from anions to cations, so they compare only between sites with like neighbours, and to about 0.03 electron. A positive imbalance makes Vzz more positive, but uneven p orbitals, which aren't counted, often outweigh it.", "The gradient at Pt is what is left of large parts that cancel.", "At Sc and B, a coarser mesh of k-points may change the gradient by up to a quarter, or by 0.04 × 10²¹ V/m² where it is small."]}, "run_times": {"this_property": ["r²SCAN single point with electric field gradients (12 atoms, 1,176 k-points): 45 s on 4 vCPUs (Intel Xeon).", "r²SCAN single point with electric field gradients on a coarser k-mesh as a check (12 atoms, 700 k-points): 50 s on 4 vCPUs (Intel Xeon).", "r²SCAN single point (12 atoms, 700 k-points): 29 s on 4 vCPUs (AMD EPYC).", "Together these used 8.3 vCPU-minutes."]}}